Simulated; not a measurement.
{"formula": "TlBrCl4", "space_group": "C2/c", "property": "Bader charges", "method": {"name": "r²SCAN+rVV10, with Bader's analysis of the density", "program": "our DFT code", "known_error": "In our tests on over 100 crystals, our DFT code's and VASP's mean charges of an element differed by 0.01 e in the median, and by about 0.3 e at most, in perchlorates, where our DFT code's match a calculation with all the electrons."}, "notes": ["Sites are numbered by element in the order of the structure's list, and are given only where an element's atoms differ by 0.05 e or more.", "A Bader charge is not an oxidation state: in a salt it's usually smaller, and in an alloy it also counts how the atoms share the space.", "Our own script averages the atoms' charges, and gives any maximum of the density on a bond between two like atoms of a non-metal or metalloid to those atoms.", "The values leave out spin–orbit coupling.", "The remaining notes are on the crystal's structure and ground state.", "The gap of a halide in r²SCAN+rVV10 is typically 25 to 35% too narrow, by our tests."], "values": {"mean_charges_e": {"Tl": 1.37, "Br": 0.2, "Cl": -0.39}, "charges_of_unlike_sites_e": {"Cl1": -0.33, "Cl2": -0.46}, "mean_basin_volumes_Å3": {"Tl": 17.8, "Br": 33.6, "Cl": 30.6}}, "structure": {"cell": {"a": 6.847, "b": 17.719, "c": 6.489, "beta": 95.64}, "sites": [["Tl", "4e", 0, 0.0542, 0.25], ["Br", "4e", 0, 0.6614, 0.25], ["Cl", "8f", 0.1797, 0.1621, 0.0664], ["Cl", "8f", 0.2297, 0.0451, 0.5916]], "relaxed_in": "r²SCAN+rVV10", "starting_structure": "a calculated one from the Alexandria database"}, "ground_state": {"method": "r²SCAN+rVV10", "program": "our DFT code", "energy_above_hull_meV_per_atom": 43, "magnetic_order": "none"}, "notes_on_the_results": {"notes": ["The basins leave out 11% of the cell, where the density is under 0.001 electrons per bohr³."]}, "run_times": {"this_property": ["Our DFT code, r²SCAN+rVV10 single point with Bader charges (12 atoms, 108 k-points): 15 s on 16 vCPUs (Intel Xeon)."]}}